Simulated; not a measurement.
{"series": "Capture at the levels of Ga_Si–v_Si in SiGe, ordered as zinc blende (the real alloy is random)", "what_changes": "the charge", "about": "These values are gathered from the members' own records, and the series may have further members that aren't given here. A pair of members is compared in the methods that have both. The methods disagree on it if two put it in opposite orders, each by more than any stated margin, and it's otherwise too close to tell if one is within that margin. Signs are counted likewise. A percentage is null where the mean size is within the margin. Agreement between methods doesn't show that they're right.", "quantities": [{"quantity": "the level above the valence band, in eV", "methods_and_checks": ["DFT, in supercells of 120 to 224 sites, with the screened hybrid HSE06, r²SCAN with 1/ε∞ of exact exchange (DD-r²SCAN), the middle-range hybrid HISS and plain r²SCAN. Each has its own band edges and its own curves, along the line between the two charges' minima. A small v is a vacancy. HSE06's levels passed their lab check, missing 55 measured ones, mostly in Si, Ge and GaN, by 0.13 eV on average (10% of the gap), while HISS's and r²SCAN's failed it. HSE06's differences within a host missed by 0.14 eV, nearly their own mean size, its only three in oxides were about 0.4 eV too shallow, and no gate oxide or silicon nitride was checked."], "members": [{"member": "(+1/0)", "note": "Its own record has further notes. It's outside the gap in r²SCAN."}, {"member": "(0/-1)", "note": "Its own record has further notes. The search for starts, in HSE06 or r²SCAN, met a state well under its own lowest Ga_Si–v_Si(-1), at this charge or another, in which the host had rearranged further or another defect had formed. That state wasn't taken as a start.", "DD-r²SCAN": 0.23, "r²SCAN": 0.16}, {"member": "(-1/-2)", "note": "Its own record has further notes. The search for starts, in HSE06 or r²SCAN, met a state well under its own lowest Ga_Si–v_Si(-1), at this charge or another, in which the host had rearranged further or another defect had formed. That state wasn't taken as a start.", "HSE06": 0.69, "DD-r²SCAN": 0.64, "HISS": 0.84, "r²SCAN": 0.51}, {"member": "(-2/-3)", "note": "Its own record has further notes. It's outside the gap in r²SCAN."}]}, {"quantity": "the mean of the two charges' relaxation energies, in eV"}, {"quantity": "the classical barrier to capturing an electron, in eV, where the level is in the gap and the curves give one under 2.5", "methods_and_checks": ["DFT, in supercells of 120 to 224 sites, with the screened hybrid HSE06, r²SCAN with 1/ε∞ of exact exchange (DD-r²SCAN), the middle-range hybrid HISS and plain r²SCAN. Each has its own band edges and its own curves, along the line between the two charges' minima. A small v is a vacancy. These missed their lab check: half of 16 in HSE06 were 0.12 to 2.3 eV where the measured activation energy is under 0.09, so a high one doesn't show that the real capture is slow."], "members": [{"member": "(+1/0)", "note": "Its own record has further notes. HSE06's is 1.7 to over 2.5, by where the extension begins. In HSE06 the range of the electron's barrier includes an extension from a point at which two orbitals seem to mix, which tends to be too high."}, {"member": "(0/-1)", "note": "Its own record has further notes. HSE06's is not found, as the level stops moving. r²SCAN's rests on an extended curve."}, {"member": "(-1/-2)", "note": "Its own record has further notes. HSE06's, DD-r²SCAN's, HISS's and r²SCAN's rest on an extended curve."}, {"member": "(-2/-3)", "note": "Its own record has further notes.", "HSE06": 0.01, "DD-r²SCAN": 0.01, "HISS": 0.01}]}, {"quantity": "the classical barrier to capturing a hole, in eV, where the level is in the gap and the curves give one under 2.5", "methods_and_checks": ["DFT, in supercells of 120 to 224 sites, with the screened hybrid HSE06, r²SCAN with 1/ε∞ of exact exchange (DD-r²SCAN), the middle-range hybrid HISS and plain r²SCAN. Each has its own band edges and its own curves, along the line between the two charges' minima. A small v is a vacancy. These missed their lab check: half of 16 in HSE06 were 0.12 to 2.3 eV where the measured activation energy is under 0.09, so a high one doesn't show that the real capture is slow."], "members": [{"member": "(+1/0)", "note": "Its own record has further notes.", "HSE06": 0.0}, {"member": "(0/-1)", "note": "Its own record has further notes. HSE06's is 0.5 to 1.1, by where the extension begins. r²SCAN's rests on an extended curve."}, {"member": "(-1/-2)", "note": "Its own record has further notes. HSE06's is 0.7 to over 2.5, by where the extension begins. In HSE06 the range of the hole's barrier includes an extension from a point at which two orbitals seem to mix, which tends to be too high."}, {"member": "(-2/-3)", "note": "Its own record has further notes. HSE06's is 1.6 to over 2.5, by where the extension begins. In HSE06 the range of the hole's barrier includes an extension from a point at which two orbitals seem to mix, which tends to be too high."}]}]}